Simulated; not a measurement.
{"formula": "Sc12AgAl3", "space_group": "P4/mmm", "property": "orbital make-up of the electronic states", "method": {"name": "r²SCAN, with Löwdin's projections of the states", "program": "our DFT code", "known_error": "In our tests on 61 crystals, our DFT code and VASP agreed within 0.05 eV on a centre and 1 point on a share nine times in ten, but another choice of orbitals often changes a share by 10 to 60% of itself, and typically moves a centre by 0.1 eV, or by 0.3 for an early metal's d and 0.7 for a metal's p."}, "notes": ["Our DFT code projects the states on free atoms' orbitals, made orthogonal by Löwdin's method, and our own script averages over energy, so counts and shares are approximate.", "A shell's centre is the mean energy of the middle 80% of its filled states, over all its element's atoms, and its marks are the means around their 10% and 90% points. Its count includes its share of the bonds, so a formally empty shell has one too.", "Energies are from the Fermi level, and states are counted down to −12 eV, or −17 for Sc 3d and Al 3p. A shell may have gaps between its marks, so its centre is a mean and needn't be a level. Weight in a distant band can pull a mark far out, and the centre too.", "Densities of states are of both spins, and are converged to about 5%, except beside narrow peaks and in dips. Those at the Fermi level are averaged over about 0.1 eV, so beside a steep edge they take in its tail.", "The rest of the states lies in shells that aren't named, such as most elements' outer s, or in no orbital, as between the atoms. Most metals' empty p shells aren't projected on, so their neighbours' counts and shares take in part of that weight.", "The d shell of Sc is wide enough to take in part of the neighbours' states, so its weight in the filled states and at the Fermi level can be too high.", "The remaining notes are on the crystal's structure and ground state.", "r²SCAN can give a metal moments that are too large, or that the real one lacks, and can choose the wrong order."], "values": {"filled_shells": {"Sc 3d": {"electrons_per_atom": 1.9, "centre_eV": -1.03, "lower_mark_eV": -3.1, "upper_mark_eV": -0.1}, "Ag 4d": {"electrons_per_atom": 9.7, "centre_eV": -4.84, "lower_mark_eV": -5.0, "upper_mark_eV": -4.6}, "Al 3p": {"electrons_per_atom": 2.8, "centre_eV": -1.8, "lower_mark_eV": -3.5, "upper_mark_eV": -0.7}}, "states_at_the_fermi_level_per_eV_per_atom": 0.91, "mean_states_per_eV_per_atom_in_ranges_from_the_fermi_level": {"−1.5 to 0 eV": 0.99, "−0.3 to 0 eV": 1.15, "0 to 0.3 eV": 0.79, "0 to 1.5 eV": 1.15}, "shares_at_the_fermi_level_percent": {"Sc 3d": 81, "Al 3p": 4, "Ag 4d": 1, "the rest": 14}, "states_at_the_fermi_level_per_eV_per_atom_of_its_element": {"Sc 3d": 0.98, "Ag 4d": 0.079, "Al 3p": 0.19}}, "structure": {"cell": {"a": 4.429, "c": 17.876}, "sites": [["Sc", "1a", 0, 0, 0], ["Sc", "1b", 0, 0, 0.5], ["Sc", "2g", 0, 0, 0.2501], ["Sc", "4i", 0, 0.5, 0.1272], ["Sc", "4i", 0, 0.5, 0.3757], ["Ag", "1c", 0.5, 0.5, 0], ["Al", "1d", 0.5, 0.5, 0.5], ["Al", "2h", 0.5, 0.5, 0.2503]], "relaxed_in": "r²SCAN", "starting_structure": "a calculated one from the Alexandria database"}, "ground_state": {"method": "r²SCAN", "program": "our DFT code", "energy_above_hull_meV_per_atom": 56, "magnetic_order": "ferromagnetic"}, "notes_on_the_results": {"notes": ["Within 1.5 eV of the Fermi level the density of states, per eV and atom and averaged over about 0.1 eV, is highest (1.68) at +0.90 eV. Within 1.5 eV of the Fermi level it is lowest (0.60) at −1.45 eV."]}, "run_times": {"this_property": ["Our DFT code, r²SCAN single point with density of states, 2 runs (16 atoms, 900-point k-mesh for the density of states, spin-polarised): 65 s (192 k-points) and 84 s (432 k-points) on 16 vCPUs (AMD EPYC)."]}}